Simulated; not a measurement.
{"formula": "CuAu8In2", "space_group": "C2/m", "property": "optical response and colour of a metal", "method": {"name": "r²SCAN", "program": "dft", "known_error": "In our tests on 21 metals, its reflectance near 633 nm missed the measured one by 4 percentage points in the median, but by 19 to 28 in copper, TiN and AuAl₂, and in an earlier test by 38 in VN."}, "notes": ["The spectrum is that of independent particles, without local fields or spin–orbit coupling. The free electrons' damping isn't calculated, but taken as 0.1 eV. The transitions between bands are smeared by 0.1 eV, and their lifetimes, which would smooth peaks and dips, are left out.", "A reflectance is a flat surface's at normal incidence, and the colour is that of its mirror reflection in daylight. They and ε are means over polarisations. The film is free-standing and has that mean ε, and the sunlight is AM1.5G. The sphere is far smaller than the wavelength, and a value for a range is a mean over photon energy.", "r²SCAN puts the filled d bands of Au too high, so any transitions from them begin too low, in a true metal by some tenths of an eV.", "The lowest plasmon is taken as the first energy at which ε₁ rises through zero with an ε₂ under 2, or under 5 if that zero is sharp."], "structure": {"cell": {"a": 15.381, "b": 4.339, "c": 5.921, "beta": 97.8}, "sites": [["Cu", "2a", 0, 0, 0], ["Au", "4i", 0.0815, 0, 0.4217], ["Au", "4i", 0.1628, 0, 0.8766], ["Au", "4i", 0.2631, 0, 0.3445], ["Au", "4i", 0.4604, 0, 0.2559], ["In", "4i", 0.3546, 0, 0.8182]], "relaxed_in": "r²SCAN", "starting_structure": "a calculated one from the Alexandria database"}, "values": {"unscreened_plasma_energy_of_free_electrons_eV": 7.13, "least_unscreened_plasma_energy_over_polarisations_eV": 6.47, "polarisation_of_plasmon_and_onset": "in the direction in which the crystal conducts best", "lowest_plasmon_eV": null, "interband_onset_eV": null, "reflectance_percent": {"450 nm": 60, "550 nm": 66, "633 nm": 75, "650 nm": 77}, "permittivity_at_633_nm": {"ε1": -14, "ε2": 9.8}, "interband_ε2": {"0.5 eV": 99, "0.75 eV": 53, "1 eV": 30, "1.25 eV": 17, "1.5 eV": 11, "2 eV": 9.2, "3 eV": 8.0, "5 eV": 4.6}, "plasmonic_quality_−ε1/ε2_at_633_nm": 1.4, "colour_CIELAB": {"L*": 86, "a*": 4, "b*": 7, "C*": 8}, "sunlight_absorbed_by_an_opaque_piece_percent": 22, "daylight_through_a_10_nm_film_percent": 35, "width_of_hyperbolic_range_eV": 0.0, "absorption_of_a_small_sphere_in_water_um2_per_um3": {"400 to 700 nm": 23, "700 to 1350 nm": 2.1}, "mean_interband_ε2_from_800_to_2500_nm": 36}, "ground_state": {"method": "r²SCAN", "program": "dft", "energy_above_hull_meV_per_atom": 21, "magnetic_order": "none"}, "notes_on_the_results": {"notes": ["The free electrons' plasma energy is 7.13 eV (7.9 along b, 6.9 at 27° from c and 6.5 at 35° from a). The plasmon is given for light polarised in the direction in which the crystal conducts best. That polarisation's ε₁ first rises through zero at 5.11 eV, but with an ε₂ of 4.7 that is too damped to count as a plasmon. With such a loss a zero counts only if its width is under a fifth of its energy, and this one's width is 5.10 eV. That polarisation has no plasmon up to 22 eV.", "For light polarised in the direction in which the crystal conducts best, the ε₂ of the transitions between bands is already over 1 at 0.3 eV, the lowest energy that is looked at, so no onset is given.", "At 633 nm, depending on the polarisation, the reflectance runs from 73 to 77%, a contrast of 4 points.", "The absorption of a small sphere of it in water has no strong, clear peak between 0.5 and 5 eV, but rises to 79 μm² per μm³ by 5 eV. The sphere's plasmon needs ε₁ near −3.5 and a small ε₂.", "From 5.86 eV to 6.89 eV, ε₁ is negative for one polarisation and positive for another, and that is the widest of several such stretches. But to count as hyperbolic it has to be larger in size than ε₂ in both, and no such range is 0.05 eV wide. Within that stretch it comes nearest at 6.53 eV, where ε is −0.15 + 4.7i at 6° from a and 0.16 + 4.9i along b."]}, "run_times": {"this_property": ["r²SCAN single point with independent-particle optics (11 atoms, 320 k-points, 80-point k-mesh for the optics, 159 bands, k·p interpolation between the k-points): 41 s on 16 vCPUs (AMD EPYC)."]}}